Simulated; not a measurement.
{"formula": "Zr", "space_group": "P6_3/mmc", "property": "dilute substitutional solute", "of": {"solute": "Zn"}, "method": {"name": "r²SCAN supercell, relaxed in a fixed cell and corrected for its strain", "program": "dft", "known_error": "In pure non-magnetic metals, plain r²SCAN missed 22 measured heats of solution by 0.13 eV on average and up to 0.5, 32 changes of volume by 0.6 Å³ and up to 3.8, with transition metals' the worst, and 18 bindings with a vacancy by 0.07 eV and up to 0.2, and all three heats at saturation were 0.3 to 0.7 eV too high."}, "notes": ["Those differ slightly, which adds to the error of any difference between the runs, and can by itself fail a check.", "One atom of Zn took the place of one of Zr in a supercell of 48 atoms that repeats every 10.3 Å, and the atoms were relaxed in the fixed cell."], "structure": {"cell": {"a": 3.246, "c": 5.153}, "sites": [["Zr", "2c", "1/3", "2/3", 0.25]], "relaxed_in": "r²SCAN", "starting_structure": "a measured one from the Crystallography Open Database"}, "values": {"replaces": "Zr", "heat_of_solution_from_its_element_eV": -0.18, "heat_of_solution_at_saturation_eV": 0.46, "change_of_volume_Å3_per_solute_atom": -10.6, "strongest_binding_with_a_neighbouring_vacancy_eV": 0.03}, "ground_state": {"method": "r²SCAN", "program": "dft", "energy_above_hull_meV_per_atom": 12, "magnetic_order": "none"}, "notes_on_the_results": {"notes": ["Its heat of solution is −0.18 eV, counted from hcp Zn (space group P6_3/mmc), so dissolving it gives off heat. At saturation the heat is 0.46 eV, with a chemical potential, counted from the element at 0 K, of −0.64 eV for Zn, in equilibrium with elemental Zr and solid ZrZn from the Materials Project. The higher the heat at saturation, the less dissolves.", "Relaxing moves the nearest atoms: 12 Zr by 0.06 Å inwards. The Zn stays on the site, and as nearest neighbours has 12 Zr at 3.12 to 3.18 Å. By the cell's stress and the host's bulk modulus, each atom of Zn would shrink the crystal by 10.6 Å³, or 45% of a mean atom's volume. For the fixed cell's strain, 0.02 eV has been taken off its energy there. This state has no moments, and no run started with one on the solute.", "Its binding energy with a vacancy of Zr at 3.19 Å is 0.03 eV, so they attract. There the Zn moves 0.06 Å away from the empty site. With other neighbours it is −0.05 eV for Zr at 3.25 Å. Each is counted from the solute and the vacancy in cells of their own, with every cell corrected for its strain. The binding of 0.03 eV is counted from cells with net moments of 0.5 μB for the pair, 0.0 for the lone vacancy and 0.0 for the lone Zn, which the real crystal may lack.", "No site between the atoms was calculated. The cell without a vacancy was relaxed again after the Zn had been pushed 0.3 Å off its place, so that no symmetry could hold it. That gained no more than 0.02 eV. The cells with a vacancy kept their starting symmetry. A lower form may still have been missed. Zero-point motion and the entropy of vibrations are left out.", "The remaining notes are on the crystal's structure and ground state.", "r²SCAN puts another form of this element lower, and its energy above the hull is measured from that."]}, "run_times": {"this_property": ["Choice of a supercell: 3 s on 16 vCPUs (AMD EPYC).", "r²SCAN single point, 3 runs (2 atoms, 3,600 k-points): 5 to 8 s each on 4 vCPUs (AMD EPYC), summing to 20 s.", "r²SCAN single point, 7 runs: from 75 s (48 atoms, 3×3×3 k-mesh, spin-polarised) to 3.8 min (47 atoms, 3×3×3 k-mesh, spin-polarised) on 16 vCPUs (AMD EPYC), summing to 17 min.", "r²SCAN relaxation in a fixed cell, 10 runs (3×3×3 k-mesh): from 42 s (48 atoms, 4 steps) to 3.8 min (48 atoms, 5 steps) on 16 vCPUs, summing to 16 min.", "r²SCAN single point (47 atoms, 150 k-points, spin-polarised): 64 min on 16 vCPUs (AMD EPYC).", "Together these used 26 vCPU-hours.", "Its runs, timed or not, include those on the perfect crystal, but not any shared ones behind its elements' energies and its competing phases."]}}